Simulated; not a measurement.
{"material": "amorphous SiO₂/largely crystalline HfO₂ with an oxide layer of 50% La and 50% Lu, at 3.6×10¹⁴ cations/cm²", "family": "thinner and thicker dipole layers between amorphous silica and largely crystalline hafnia", "design": {"dopant": "Lu", "codopant": "La", "share": 50, "cations": 4}, "added_cations_1e14_per_cm2": {"La": 1.81, "Lu": 1.81}, "method": "Learned potentials made this structure. NEP89 quenched the two films, and PET-MAD relaxed them, and then, with every mass set to 25 u, melted the middle of the stack at 5000 K, held it at 3200 K for 4.5 ps, cooled it to 1400 K in 9 ps and then to 100 K, and relaxed it. r²SCAN at 500 eV (PAW, Γ point, dipole correction) then relaxed it for up to 12 steps, towards 0.12 eV/Å. Atoms tagged 0 stayed where the potentials put them, and those tagged 2 moved as one body. The undoped stacks' and crystalline oxides' values were calculated beforehand in the DFT code, with the same PAW files. A threshold shift is the vacuum step of a blank, which is the same stack with a layer of HfO₂, less this stack's. The blank's layer has as many cations as this one. What HSE06 adds to the blank is taken from a blank with eight. No cell was tested for whether bonds still join the silica to the hafnia.", "check_against_measurements": "At this dose the method failed its check. With La, Al and Y, mean shifts from the blank were 0.165 V off, where predicting no shift gives 0.166, though the three came out in the measured order. From the stack with no layer, which wasn't the check's zero, they were 0.05 V off. The measured values were interpolated or scaled from other doses, and the other elements and quantities are unchecked at this one. Measured with La alone, in other stacks: −55 mV for each 10¹⁴/cm² (Suarez-Segovia et al., IEEE Electron Device Letters), and −0.35 V from a cap of unknown dose (Sato et al., VLSI Symposium 2008). No measured shift was compared for Lu.", "limits": "There is no silicon channel, gate metal or fixed charge, and the layer was put at the interface by hand. The potentials have no explicit long-range electrostatics. PET-MAD's energies favour large dipoles more than r²SCAN's do, so it probably exaggerates differences between layers. The slab's free faces can set its gap. The melt's height is fixed by an assumed volume for each oxide, which the added thickness mostly repeats.", "note": "This is one small glass. Its step scatters from glass to glass by 0.6 to 1.2 V, depending on the layer, so only the mean of many is a prediction. A state's shares are as the DFT code divides it among the atoms, and another division would give other shares.", "zero_of_the_shifts": "The blank only adds HfO₂ to HfO₂, which should shift nothing, yet its vacuum step lies 0.21 ± 0.05 V from that of the stack with no layer, for an unknown cause. So the zero of these shifts is unsure by about that much, and those from the blank were mostly more negative than the measured ones.", "threshold_shift_of_all_cells_V": {"mean": -0.319, "standard_error": 0.07, "cells": 128, "mean_from_the_stack_with_no_layer": -0.106}, "r2SCAN": {"vacuum_step_hafnia_less_silica_eV": -0.967, "slab_gap_eV": 3.843, "highest_filled_state_shares": {"O": 0.9, "Si": 0.02, "Hf": 0.0, "La": 0.01, "Lu": 0.07}, "lowest_empty_state_shares": {"O": 0.41, "Si": 0.0, "Hf": 0.58, "La": 0.01, "Lu": 0.0}, "threshold_shift_V": -0.221, "largest_force_left_eV_per_angstrom": 0.075, "dopants": {"La": {"effective_coordination_number": 6.04, "oxygen_bond_angstrom": 2.493, "share_of_its_oxygens_on_Si": 0.54, "share_of_its_oxygens_on_Hf": 0.54}, "Lu": {"effective_coordination_number": 4.62, "oxygen_bond_angstrom": 2.145, "share_of_its_oxygens_on_Si": 0.88, "share_of_its_oxygens_on_Hf": 0.12}}, "Si_O_Si_bridges": 41, "oxygens_on_one_Si": 14, "O_O_bonds": 0}, "structure_from_the_learned_potentials": {"cell_angstrom": [10.5, 10.5, 28.0], "elements": "O O O O O O Si O O O O O Si Si O O Si O O Si O O Si Si O O O Si O Si Si O O O O O Si O O O Si O O Si Si Si O Si Si Si Si Si O O Si Si O O O O O Si O O Si O O O O O O O Hf O Hf Hf O Hf Hf Hf O Hf O O O O O O O Hf Hf O Hf Hf O O O O Hf O O O Hf O O O O Hf O O O O O Hf O O O Hf Hf Hf O Hf O O O Hf Hf O O O O O O O O O O Hf Hf O O O Hf O La O O Lu O O Lu O La O", "tags": "1101110100001111010000111111010101100110101000101111100111111001100000012111212122221221212121112122112121121112211121111222212211221222212111221111111111", "positions_angstrom": [[8.728, 5.005, 13.948], [0.044, 10.38, 15.196], [5.738, 10.232, 6.301], [4.538, 5.312, 10.814], [1.344, 8.493, 14.189], [3.734, 0.672, 11.107], [6.43, 6.566, 7.529], [3.905, 8.541, 13.593], [1.25, 0.537, 7.414], [0.655, 1.933, 5.294], [3.642, 8.702, 6.739], [6.142, 5.999, 9.051], [5.603, 4.644, 11.851], [5.016, 6.66, 10.039], [10.06, 1.319, 9.082], [6.171, 10.067, 12.19], [0.728, 7.141, 7.93], [2.177, 1.769, 9.553], [9.621, 7.134, 5.383], [8.644, 1.46, 8.268], [10.139, 5.967, 7.687], [3.02, 0.403, 5.621], [3.101, 4.701, 13.597], [1.4, 8.47, 10.396], [6.874, 5.626, 12.142], [8.752, 4.105, 11.375], [7.773, 8.398, 10.908], [4.064, 10.418, 16.553], [0.461, 9.756, 5.188], [2.53, 7.823, 13.25], [0.999, 1.764, 8.45], [3.213, 4.362, 15.21], [2.16, 6.698, 7.278], [1.088, 7.195, 9.481], [8.174, 1.433, 11.551], [4.944, 6.432, 6.815], [1.363, 0.512, 5.797], [7.826, 2.526, 9.242], [9.128, 9.57, 12.816], [7.773, 0.113, 8.042], [3.215, 0.414, 9.607], [8.379, 9.39, 5.872], [8.393, 9.414, 18.868], [7.14, 9.61, 6.929], [4.124, 10.233, 6.678], [3.674, 7.267, 7.45], [4.719, 4.653, 13.222], [10.28, 2.947, 6.278], [9.189, 8.396, 11.629], [6.528, 8.547, 11.997], [1.567, 10.055, 14.824], [7.784, 2.832, 10.855], [9.352, 6.833, 12.227], [0.056, 8.493, 7.334], [9.87, 8.713, 5.882], [9.213, 0.791, 12.628], [2.16, 7.965, 11.703], [10.406, 8.956, 10.759], [6.25, 3.262, 11.304], [6.931, 7.923, 13.48], [3.962, 1.543, 16.829], [9.252, 5.818, 6.331], [8.962, 2.128, 6.816], [5.361, 7.739, 11.172], [8.471, 5.38, 12.394], [9.746, 4.379, 5.687], [3.961, 7.389, 9.045], [6.796, 8.162, 7.592], [7.65, 5.815, 6.736], [4.055, 0.388, 8.172], [0.745, 3.134, 7.594], [2.229, 9.613, 9.626], [5.181, 6.658, 21.282], [6.128, 5.057, 15.519], [3.364, 2.518, 18.603], [0.034, 2.518, 18.484], [5.18, 2.774, 22.755], [6.955, 6.294, 18.374], [3.43, 4.07, 22.385], [10.433, 9.661, 18.814], [1.681, 2.775, 22.757], [6.932, 9.321, 22.383], [10.431, 0.292, 20.997], [6.931, 2.821, 20.801], [1.649, 3.765, 18.133], [5.183, 8.026, 22.753], [5.18, 10.467, 22.807], [4.225, 3.988, 17.56], [3.429, 2.82, 20.8], [10.373, 6.477, 17.914], [3.431, 9.321, 22.383], [5.186, 10.014, 15.477], [6.928, 4.07, 22.385], [8.054, 4.436, 15.745], [1.847, 9.223, 18.91], [5.141, 6.78, 19.179], [3.431, 0.293, 20.993], [2.566, 9.917, 16.126], [8.679, 6.657, 21.283], [10.434, 8.071, 20.796], [6.552, 7.695, 17.025], [8.737, 1.993, 19.295], [10.431, 9.318, 22.384], [10.335, 8.296, 17.318], [3.432, 5.543, 20.996], [2.354, 0.446, 13.731], [2.198, 3.77, 12.717], [1.68, 6.657, 21.281], [7.169, 1.066, 17.436], [8.782, 1.422, 14.041], [7.042, 2.664, 15.634], [8.681, 8.026, 22.754], [8.68, 10.467, 22.812], [6.941, 2.563, 18.706], [2.663, 6.267, 13.64], [0.813, 5.749, 16.354], [10.432, 2.818, 20.803], [8.806, 1.151, 15.966], [6.917, 9.597, 17.634], [2.612, 5.265, 16.994], [1.669, 1.464, 19.18], [5.182, 1.407, 21.282], [3.432, 8.07, 20.798], [1.68, 5.216, 22.808], [5.18, 5.217, 22.81], [5.068, 3.191, 15.566], [1.681, 1.407, 21.284], [8.682, 2.776, 22.758], [8.653, 6.139, 16.692], [5.166, 1.77, 19.215], [8.677, 5.216, 22.811], [6.929, 5.543, 20.995], [1.798, 6.5, 18.871], [6.934, 8.071, 20.797], [1.68, 8.025, 22.752], [6.933, 0.295, 20.995], [1.682, 10.466, 22.81], [3.374, 8.019, 18.642], [10.43, 4.071, 22.387], [10.242, 0.738, 17.59], [4.591, 9.624, 17.924], [8.747, 6.472, 19.215], [8.683, 1.408, 21.286], [10.428, 5.543, 20.997], [5.33, 7.261, 15.016], [8.09, 9.716, 16.004], [9.438, 3.077, 16.776], [4.629, 0.166, 13.348], [7.075, 4.364, 17.958], [3.552, 7.024, 16.858], [2.057, 1.809, 12.099], [4.628, 2.132, 14.057], [9.345, 8.149, 14.981], [0.169, 1.162, 12.122]]}, "structure_after_r2SCAN": {"cell_angstrom": [10.5, 10.5, 28.0], "elements": "O O O O O O Si O O O O O Si Si O O Si O O Si O O Si Si O O O Si O Si Si O O O O O Si O O O Si O O Si Si Si O Si Si Si Si Si O O Si Si O O O O O Si O O Si O O O O O O O Hf O Hf Hf O Hf Hf Hf O Hf O O O O O O O Hf Hf O Hf Hf O O O O Hf O O O Hf O O O O Hf O O O O O Hf O O O Hf Hf Hf O Hf O O O Hf Hf O O O O O O O O O O Hf Hf O O O Hf O La O O Lu O O Lu O La O", "tags": "1101110100001111010000111111010101100110101000101111100111111001100000012111212122221221212121112122112121121112211121111222212211221222212111221111111111", "positions_angstrom": [[8.749, 4.978, 13.875], [0.068, 10.319, 15.134], [5.738, 10.232, 6.301], [4.533, 5.245, 10.749], [1.359, 8.403, 14.184], [3.756, 0.627, 11.091], [6.43, 6.566, 7.529], [3.914, 8.474, 13.537], [1.25, 0.537, 7.414], [0.655, 1.933, 5.294], [3.642, 8.702, 6.739], [6.142, 5.999, 9.051], [5.616, 4.597, 11.785], [4.998, 6.625, 10.027], [10.061, 1.317, 9.073], [6.204, 9.997, 12.169], [0.728, 7.141, 7.93], [2.183, 1.752, 9.547], [9.621, 7.134, 5.383], [8.644, 1.46, 8.268], [10.139, 5.967, 7.687], [3.02, 0.403, 5.621], [3.139, 4.639, 13.57], [1.368, 8.47, 10.372], [6.889, 5.577, 12.052], [8.772, 4.052, 11.323], [7.741, 8.322, 10.849], [4.105, 10.301, 16.487], [0.461, 9.756, 5.188], [2.532, 7.762, 13.214], [0.999, 1.764, 8.45], [3.312, 4.315, 15.172], [2.16, 6.698, 7.278], [1.104, 7.172, 9.475], [8.19, 1.375, 11.476], [4.944, 6.432, 6.815], [1.363, 0.512, 5.797], [7.821, 2.53, 9.207], [9.123, 9.515, 12.743], [7.773, 0.113, 8.042], [3.214, 0.393, 9.598], [8.379, 9.39, 5.872], [8.452, 9.232, 18.728], [7.14, 9.61, 6.929], [4.124, 10.233, 6.678], [3.674, 7.267, 7.45], [4.742, 4.629, 13.156], [10.28, 2.947, 6.278], [9.168, 8.351, 11.55], [6.53, 8.47, 11.972], [1.586, 9.966, 14.792], [7.793, 2.79, 10.82], [9.359, 6.787, 12.133], [0.056, 8.493, 7.334], [9.87, 8.713, 5.882], [9.229, 0.726, 12.554], [2.096, 7.97, 11.695], [10.351, 8.933, 10.649], [6.259, 3.205, 11.272], [6.962, 7.826, 13.432], [4.033, 1.422, 16.76], [9.252, 5.818, 6.331], [8.962, 2.128, 6.816], [5.328, 7.672, 11.19], [8.485, 5.339, 12.321], [9.746, 4.379, 5.687], [3.961, 7.389, 9.045], [6.796, 8.162, 7.592], [7.65, 5.815, 6.736], [4.055, 0.388, 8.172], [0.745, 3.134, 7.594], [2.214, 9.605, 9.608], [5.28, 6.488, 21.194], [6.206, 4.943, 15.464], [3.451, 2.372, 18.548], [0.12, 2.371, 18.408], [5.279, 2.604, 22.667], [7.05, 6.178, 18.256], [3.529, 3.9, 22.297], [10.505, 9.498, 18.712], [1.78, 2.605, 22.669], [7.031, 9.151, 22.294], [10.53, 0.121, 20.908], [7.029, 2.65, 20.712], [1.738, 3.614, 18.089], [5.282, 7.856, 22.665], [5.279, 10.296, 22.719], [4.306, 3.859, 17.524], [3.528, 2.649, 20.712], [10.452, 6.327, 17.812], [3.53, 9.151, 22.294], [5.217, 9.909, 15.4], [7.027, 3.9, 22.297], [8.122, 4.308, 15.672], [1.918, 9.064, 18.852], [5.241, 6.64, 19.086], [3.53, 0.122, 20.905], [2.592, 9.831, 16.087], [8.778, 6.486, 21.195], [10.533, 7.901, 20.708], [6.639, 7.566, 16.89], [8.824, 1.848, 19.215], [10.53, 9.148, 22.296], [10.43, 8.145, 17.211], [3.531, 5.373, 20.908], [2.365, 0.362, 13.698], [2.205, 3.705, 12.727], [1.779, 6.486, 21.192], [7.269, 0.929, 17.37], [8.826, 1.385, 13.962], [7.089, 2.549, 15.593], [8.78, 7.855, 22.666], [8.779, 10.297, 22.724], [7.038, 2.431, 18.614], [2.684, 6.2, 13.567], [0.897, 5.548, 16.294], [10.53, 2.648, 20.715], [8.894, 1.029, 15.884], [6.971, 9.47, 17.514], [2.693, 5.133, 16.987], [1.763, 1.306, 19.093], [5.281, 1.237, 21.194], [3.531, 7.9, 20.71], [1.779, 5.046, 22.72], [5.279, 5.046, 22.721], [5.131, 3.079, 15.536], [1.779, 1.236, 21.196], [8.781, 2.606, 22.67], [8.741, 6.022, 16.589], [5.27, 1.623, 19.133], [8.776, 5.046, 22.723], [7.028, 5.372, 20.907], [1.891, 6.345, 18.786], [7.033, 7.901, 20.709], [1.779, 7.855, 22.664], [7.032, 0.124, 20.907], [1.78, 10.296, 22.722], [3.46, 7.886, 18.569], [10.528, 3.9, 22.299], [10.321, 0.595, 17.527], [4.646, 9.498, 17.844], [8.841, 6.299, 19.122], [8.782, 1.238, 21.198], [10.527, 5.373, 20.909], [5.324, 7.114, 14.939], [8.126, 9.618, 15.876], [9.507, 2.95, 16.71], [4.641, 0.102, 13.304], [7.186, 4.241, 17.878], [3.625, 6.901, 16.787], [2.07, 1.754, 12.077], [4.648, 2.085, 13.999], [9.328, 8.007, 14.892], [0.189, 1.065, 12.037]]}, "run_times": ["melt and quench of 2 cells with the learned potential PET-MAD, 64 runs (154 atoms): 2,233 to 4,545 s each on 4 vCPUs (AMD EPYC, Intel Xeon).", "r²SCAN relaxation, 128 runs (154 atoms): 103 to 852 s each on 16 vCPUs (AMD EPYC, Intel Xeon).", "HSE06 single point, 4 runs (154 atoms): 422 to 694 s each on 16 vCPUs (AMD EPYC)."]}